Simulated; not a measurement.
{"formula": "Li3Ni5OF11", "space_group": "P1", "property": "band gap", "method": {"name": "HSE06, without phonons or spin–orbit coupling", "program": "dft", "known_error": "In our tests on 44 magnetic insulators of 3d metals, HSE06 missed the measured gap, mostly an edge of absorption, by 0.7 eV on average, and was usually too wide."}, "notes": ["The least direct gap is taken within one spin.", "Excitations within a partly filled d shell can absorb light far below this gap.", "Coordinates of k are in the reciprocal axes of the conventional cell.", "The remaining notes are on the crystal's structure and ground state.", "r²SCAN+U can choose the wrong magnetic order, or give one to a crystal that really has none."], "values": {"band_gap_eV": 4.43, "gap_type": "indirect", "valence_top_at": "zone-boundary point k = (0, 0, 0.5)", "conduction_bottom_at": "zone-boundary point k = (0.5, 0, 0)", "least_direct_gap_eV": 4.53, "least_direct_gap_at": "Γ", "sizes_of_the_largest_moments_within_atomic_spheres_μB": {"Ni": 1.75}}, "structure": {"cell": {"a": 5.087, "b": 5.441, "c": 8.806, "alpha": 74.52, "beta": 89.56, "gamma": 62.64}, "sites": [["Li", "1a", 0, 0, 0], ["Li", "1a", 0.0732, 0.86, 0.3599], ["Li", "1a", 0.5852, 0.8403, 0.8704], ["Ni", "1a", 0.2773, 0.4542, 0.7557], ["Ni", "1a", 0.3008, 0.3999, 0.0966], ["Ni", "1a", 0.5367, 0.9755, 0.4992], ["Ni", "1a", 0.7668, 0.4401, 0.2615], ["Ni", "1a", 0.8144, 0.3589, 0.5971], ["O", "1a", 0.7769, 0.1631, 0.4554], ["F", "1a", 0.2373, 0.1701, 0.2979], ["F", "1a", 0.2558, 0.1821, 0.9548], ["F", "1a", 0.2653, 0.1738, 0.6468], ["F", "1a", 0.3121, 0.6766, 0.8933], ["F", "1a", 0.3179, 0.6771, 0.204], ["F", "1a", 0.3676, 0.6717, 0.5565], ["F", "1a", 0.7193, 0.1712, 0.8034], ["F", "1a", 0.7444, 0.1855, 0.1363], ["F", "1a", 0.8289, 0.6644, 0.3983], ["F", "1a", 0.8274, 0.6591, 0.7087], ["F", "1a", 0.8568, 0.6615, 0.0602]], "relaxed_in": "r²SCAN+U (U = 2.4 eV on Ni)", "starting_structure": "a calculated one from the Alexandria database"}, "ground_state": {"method": "r²SCAN+U", "program": "dft", "energy_above_hull_meV_per_atom": 65, "band_gap_eV": 3.16, "magnetic_order": "ferrimagnetic"}, "notes_on_the_results": {"notes": ["Both edges belong to the minority spin."]}, "run_times": {"this_property": ["HSE06 single point with band energies (20 atoms, 24 k-points, bands at 5 k-points, spin-polarised): 98 s on 16 vCPUs (Intel Xeon)."]}}